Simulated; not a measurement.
{"formula": "Ag8Te", "space_group": "I4/mmm", "property": "relaxed structure and formation energy", "method": {"name": "r²SCAN", "program": "dft", "known_error": "On alloys and other crystals with few anions or none in our tests, it missed measured formation enthalpies by 0.05 eV per atom and volumes by 1.5% on average. Its competing phases and elements may have used any of our builds. Put on one zero, their energies agreed within 0.13 meV per atom in nine of ten, but about one magnetic run in fifty ended in another state."}, "notes": ["A learned potential took the relaxation's first steps, and DFT finished it. No distortion of lower symmetry was looked for, except any that an order of spins or orbitals brings, so the crystal may be unstable against one.", "The values with spin–orbit coupling rest on a further run, with no atom moved. All the others leave it out.", "The hull is built from a list of measured and predicted phases of these elements, in the same method. Most of those were relaxed by a learned potential and then loosely by DFT, which in a few left the potential's cell as it was.", "In our tests the cohesive energies of 22 transition metals missed by 0.4 eV per atom on average, and a compound carries its elements' errors in proportion.", "The states at the Fermi level are averaged over about 0.1 eV.", "A label such as Ag1 counts that element's sites, in the structure's order.", "The formation energy is relative to fcc Ag and trigonal Te.", "Our list of phases has no other structure of this formula, so none was compared."], "structure": {"cell": {"a": 8.997, "c": 4.128}, "sites": [["Ag", "8h", 0.3264, 0.3264, 0], ["Ag", "8i", 0.3399, 0, 0], ["Te", "2a", 0, 0, 0]], "relaxed_in": "r²SCAN", "before_relaxation": {"source": "a calculated one from the Alexandria database", "space_group": "I4/mmm", "cell": {"a": 9.02, "c": 4.221}, "sites": [["Ag", "8h", 0.3275, 0.3275, 0], ["Ag", "8i", 0.339, 0, 0], ["Te", "2a", 0, 0, 0]]}}, "values": {"formation_energy_eV_per_atom": 0.023, "energy_above_hull_meV_per_atom": 58, "cohesive_energy_eV_per_atom": 2.78, "band_gap_eV": 0.0, "states_at_fermi_level_per_eV_per_atom": 0.27, "unenhanced_sommerfeld_coefficient_mJ_per_K2_per_mol_of_atoms": 0.64, "density_g_per_cm3": 9.84, "volume_Å3_per_atom": 18.57, "magnetic_order": "none", "formation_energy_with_spin_orbit_eV_per_atom": 0.026, "band_gap_with_spin_orbit_eV": 0.0, "states_at_fermi_level_with_spin_orbit_per_eV_per_atom": 0.27, "dimensions_of_bonding": 3, "is_polar": false, "nearest_neighbours_Å": {"Ag–Ag": 2.84, "Ag–Te": 3.02}, "neighbours": {"Ag1": "10 Ag at 2.84 to 3.12 Å and 2 Te at 3.02 Å", "Ag2": "11 Ag at 2.88 to 2.99 Å and 1 Te at 3.06 Å", "Te": "12 Ag (8 at 3.02 and 4 at 3.06 Å) [TeAg₁₂ cuboctahedron]"}, "lowest_mixture_of_other_formulas": [{"formula": "Ag", "share_of_atoms": 0.667}, {"formula": "Ag2Te", "space_group": "P2_1/c", "share_of_atoms": 0.333, "formation_energy_eV_per_atom": -0.103, "structure_is_from": "our own calculations"}], "energy_above_that_mixture_meV_per_atom": 58}, "notes_on_the_results": {"notes": ["No lower state came from starting with parallel spins.", "Its electrons could fill whole bands, but these overlap the next by at least 1.41 eV."]}, "run_times": {"relaxation_and_ground_state": ["The learned potential PET-MAD, first guess at the structure, which DFT may not use (9 atoms): 12 s on 4 vCPUs (AMD EPYC).", "r²SCAN single point, 5 runs (9 atoms): from 7 s (192 k-points, light settings) to 18 s (648 k-points) on 4 vCPUs (AMD EPYC), summing to 59 s.", "r²SCAN relaxation, 2 runs (9 atoms): 8 s (320 k-points, 5 steps) and 11 s (648 k-points, 4 steps) on 16 vCPUs (AMD EPYC).", "r²SCAN single point with band energies (9 atoms, 320 k-points, bands at 145 k-points): 9 s on 16 vCPUs (AMD EPYC).", "r²SCAN single point with density of states (9 atoms, 192 k-points, 1,536-point k-mesh for the density of states): 20 s on 4 vCPUs (AMD EPYC).", "r²SCAN+SOC single point with density of states (9 atoms, 192 k-points, 1,536-point k-mesh for the density of states): 41 s on 16 vCPUs (AMD EPYC).", "Together these used 24 vCPU-minutes."]}}